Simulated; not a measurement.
{"formula": "C14H16CdN2O6", "space_group": "P2_1/c", "property": "spin–orbit splittings at the band edges", "method": {"name": "r²SCAN with spin–orbit coupling", "program": "dft", "known_error": "In our tests on 11 semiconductors with no atom heavier than tellurium, r²SCAN's split-off energies were typically 5% under the measured ones (in Carrier and Wei, arXiv:cond-mat/0403409), while its gaps are usually too narrow, and its spin splittings have had only one test against measurement (Sakano et al., arXiv:1205.3005)."}, "notes": ["The bands, and so the gap, were made self-consistent with spin–orbit coupling, with no atom moved.", "The crystal has an inversion, which with time reversal keeps every level twofold, so no band's spins are split.", "Coordinates of k are in the reciprocal axes of the conventional cell.", "The remaining notes are on the crystal's structure and ground state.", "The gap in r²SCAN+rVV10 is typically 20 to 30% too narrow, by our tests."], "values": {"r²SCAN_gap_without_the_coupling_eV": 3.73, "r²SCAN_gap_with_the_coupling_eV": 3.72, "valence_top_at": "Γ", "conduction_bottom_at": "near k = (0.08, 0, −0.5)", "valence_spin_splitting_meV": 0, "valence_spin_splitting_coefficient_α_eV_Å": 0, "conduction_spin_splitting_meV": 0, "conduction_spin_splitting_coefficient_α_eV_Å": 0}, "structure": {"cell": {"a": 9.311, "b": 8.583, "c": 10.995, "beta": 124.15}, "sites": [["N", "4e", 0.2753, 0.0642, 0.0589], ["H", "4e", 0.023, 0.1495, 0.2214], ["H", "4e", 0.0963, 0.5162, 0.8029], ["H", "4e", 0.1795, 0.0513, 0.6412], ["H", "4e", 0.1687, 0.1709, 0.8582], ["H", "4e", 0.2781, 0.7035, 0.3427], ["H", "4e", 0.2987, 0.0398, 0.5614], ["H", "4e", 0.4015, 0.537, 0.7638], ["H", "4e", 0.4511, 0.2297, 0.415], ["Cd", "2a", 0, 0, 0], ["C", "4e", 0.141, 0.6611, 0.0281], ["C", "4e", 0.2591, 0.5263, 0.1227], ["C", "4e", 0.2885, 0.1477, 0.9632], ["C", "4e", 0.4034, 0.6644, 0.3698], ["C", "4e", 0.4154, 0.5761, 0.2689], ["C", "4e", 0.4197, 0.0305, 0.1899], ["C", "4e", 0.4468, 0.2018, -0.0043], ["O", "4e", 0.1012, 0.0635, 0.2402], ["O", "4e", 0.0961, 0.6698, 0.8966], ["O", "4e", 0.094, 0.7464, 0.5881]], "relaxed_in": "r²SCAN+rVV10", "starting_structure": "a measured one from the Crystallography Open Database"}, "ground_state": {"method": "r²SCAN+rVV10", "program": "dft", "energy_above_hull_meV_per_atom": 144, "magnetic_order": "none"}, "notes_on_the_results": {"notes": ["Without the coupling, neither edge is a threefold level that lies clear of the other bands, so no split-off energy is given."]}, "run_times": {"this_property": ["r²SCAN single point, 2 runs (78 atoms): 13 s (16 k-points) and 37 s (60 k-points) on 16 vCPUs.", "r²SCAN single point with band energies, 3 runs (78 atoms, 16 k-points): from 16 s (bands at 15 k-points) to 38 s (bands at 60 k-points) on 16 vCPUs (AMD EPYC), summing to 72 s.", "r²SCAN+SOC single point with band energies (78 atoms, 16 k-points, with a search for the band edges over many further k-points): 28 s on 16 vCPUs (AMD EPYC).", "Together these used 40 vCPU-minutes."]}}